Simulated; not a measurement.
{"material": "amorphous SiO₂/largely crystalline HfO₂ with an oxide layer of 75% U and 25% Be", "family": "dipole layers between amorphous silica and largely crystalline hafnia", "design": {"dopant": "Be", "codopant": "U", "share": 75}, "added_cations_1e14_per_cm2": {"Be": 1.81, "U": 5.44}, "method": "Learned potentials made this structure. NEP89 quenched the two films, and PET-MAD relaxed them, and then, with every mass set to 25 u, melted the middle of the stack at 5000 K, held it at 3200 K for 4.5 ps, cooled it to 1400 K in 9 ps and then to 100 K, and relaxed it. r²SCAN at 500 eV (PAW, Γ point, dipole correction) then relaxed it for up to 12 steps, towards 0.12 eV/Å. Atoms tagged 0 stayed where the potentials put them, and those tagged 2 moved as one body. The undoped stacks' and crystalline oxides' values were calculated beforehand in the DFT code, with the same PAW files. A threshold shift is the vacuum step of a blank, which is the same stack with a layer of HfO₂, less this stack's.", "check_against_measurements": "This method missed its check: for six elements, differences between mean shifts were 0.32 V off, where 0.25 was allowed and predicting no change gives 0.44. That supports a large change's direction, and not its size. The other quantities are unchecked. No measured shift was compared for Be. No measured shift was compared for U.", "limits": "There is no silicon channel, gate metal or fixed charge, and the layer was put at the interface by hand. The potentials have no explicit long-range electrostatics. PET-MAD's energies favour large dipoles more than r²SCAN's do, so it probably exaggerates differences between layers. The slab's free faces can set its gap. The melt's height is fixed by an assumed volume for each oxide, which the added thickness mostly repeats.", "note": "This is one small glass. Its step scatters from glass to glass by 0.6 to 1.2 V, depending on the layer, so only the mean of many is a prediction. A state's shares are as the DFT code divides it among the atoms, and another division would give other shares.", "zero_of_the_shifts": "The blank only adds HfO₂ to HfO₂, which should shift nothing, yet its vacuum step lies 0.26 ± 0.05 V from that of the stack with no layer, for an unknown cause. So the zero of these shifts is unsure by about that much, and those from the blank were mostly more negative than the measured ones. This layer's mean shift is negative from the blank and positive from the stack with no layer, so the calculation doesn't show which way it moves a threshold.", "threshold_shift_of_all_cells_V": {"mean": -0.044, "standard_error": 0.062, "cells": 123, "mean_from_the_stack_with_no_layer": 0.228}, "r2SCAN": {"vacuum_step_hafnia_less_silica_eV": -2.191, "slab_gap_eV": 1.341, "highest_filled_state_shares": {"Si": 0.02, "O": 0.82, "Hf": 0.01, "U": 0.15, "Be": 0.0}, "lowest_empty_state_shares": {"Si": 0.0, "O": 0.11, "Hf": 0.01, "U": 0.88, "Be": 0.0}, "threshold_shift_V": 0.358, "largest_force_left_eV_per_angstrom": 0.115, "dopants": {"Be": {"effective_coordination_number": 3.36, "oxygen_bond_angstrom": 1.621, "share_of_its_oxygens_on_Si": 0.29, "share_of_its_oxygens_on_Hf": 0.43}, "U": {"effective_coordination_number": 4.7, "oxygen_bond_angstrom": 2.022, "share_of_its_oxygens_on_Si": 0.32, "share_of_its_oxygens_on_Hf": 0.61}}, "Si_O_Si_bridges": 38, "oxygens_on_one_Si": 20, "O_O_bonds": 0}, "structure_from_the_learned_potentials": {"cell_angstrom": [10.5, 10.5, 30.0], "elements": "Si O O O O Si O Si O O O O O O O O Si O O O O Si Si O Si Si Si Si O O O O O O O O O Si O O O Si Si O O O Si O Si Si Si Si O O Si O O O O O O O Si Si O O Si Si O Si O O Hf O O O Hf O O Hf O Hf Hf Hf O O O Hf Hf Hf O O O O O O O O O O O Hf O Hf Hf O O O Hf Hf O Hf O Hf O O O O O Hf Hf O O O O O Hf O O O O Hf Hf O Hf O O O O O O O Hf Hf O O U O O O Be O O O O O U O O U Be U O O O O U O O U O O", "tags": "1111100110011010000000000111011101111111110010011001101101101011000000012121111111212112121212121221222211211111112122222122211122122111222212221111111111111111111111111111", "positions_angstrom": [[1.806, 9.146, 11.064], [5.917, 2.843, 10.836], [0.704, 7.935, 11.288], [3.0, 8.027, 10.856], [4.538, 0.446, 10.497], [8.188, 0.898, 6.894], [1.486, 5.811, 5.246], [3.815, 8.161, 17.163], [0.092, 6.442, 17.257], [5.612, 6.841, 7.242], [10.018, 4.666, 8.505], [8.388, 3.275, 10.169], [8.86, 8.036, 19.202], [2.063, 1.444, 7.866], [8.704, 9.29, 10.455], [3.98, 1.221, 5.917], [5.26, 0.381, 6.488], [0.76, 6.857, 7.561], [5.217, 0.581, 8.088], [10.128, 4.132, 5.998], [8.543, 2.496, 7.221], [6.962, 6.324, 8.041], [1.515, 7.2, 6.155], [6.756, 0.891, 6.082], [4.861, 9.972, 9.196], [1.905, 6.776, 11.106], [9.71, 2.465, 10.624], [4.663, 4.298, 16.969], [9.312, 0.175, 5.92], [3.777, 9.908, 14.285], [8.918, 9.645, 13.0], [2.487, 2.892, 12.957], [3.102, 7.544, 6.368], [10.438, 4.174, 18.6], [7.028, 0.506, 11.511], [1.95, 10.195, 12.289], [6.207, 9.238, 9.698], [0.852, 3.135, 13.044], [1.647, 10.22, 9.888], [0.013, 1.833, 9.337], [6.671, 5.275, 9.391], [5.635, 1.316, 11.413], [1.259, 4.335, 5.959], [4.125, 8.691, 8.503], [1.587, 5.804, 9.831], [7.865, 5.227, 7.175], [2.407, 1.551, 6.235], [2.307, 5.918, 12.391], [9.509, 9.645, 14.492], [0.943, 5.465, 8.382], [9.067, 4.085, 7.254], [7.715, 9.153, 9.192], [7.294, 4.878, 12.003], [0.387, 9.993, 7.785], [8.497, 10.374, 11.655], [8.879, 5.057, 15.238], [1.448, 0.438, 5.539], [9.47, 1.142, 11.496], [1.905, 4.489, 17.175], [7.754, 7.709, 8.473], [0.152, 3.391, 11.607], [8.077, 10.421, 8.24], [7.019, 4.128, 10.604], [5.303, 0.07, 14.199], [0.643, 8.482, 5.602], [5.111, 9.277, 6.163], [0.287, 9.986, 6.161], [4.492, 8.036, 7.046], [2.027, 2.975, 5.501], [0.948, 0.635, 8.786], [1.867, 4.512, 7.462], [0.353, 1.808, 13.818], [8.359, 9.697, 23.216], [0.622, 2.414, 16.667], [4.478, 9.69, 24.702], [3.42, 2.604, 21.168], [9.753, 0.998, 20.609], [2.86, 1.126, 18.964], [5.819, 9.832, 20.956], [4.288, 4.342, 20.517], [4.885, 4.636, 13.052], [4.555, 8.098, 20.614], [0.524, 0.936, 24.313], [10.162, 7.945, 20.634], [7.244, 0.948, 22.933], [8.669, 6.118, 21.059], [3.122, 9.666, 17.248], [5.776, 0.943, 24.326], [7.231, 9.654, 19.449], [3.116, 6.181, 23.222], [0.529, 9.852, 20.571], [1.669, 9.683, 24.74], [3.592, 6.262, 21.097], [4.478, 6.185, 24.704], [5.78, 2.656, 20.226], [1.671, 6.181, 24.741], [8.145, 1.161, 19.259], [6.924, 6.197, 24.754], [1.674, 2.682, 24.74], [6.242, 4.508, 16.706], [4.528, 4.441, 22.739], [0.527, 7.934, 24.317], [4.525, 0.938, 22.741], [0.526, 4.434, 24.316], [1.57, 9.963, 18.774], [3.956, 4.693, 15.558], [4.482, 2.693, 24.696], [0.511, 2.75, 20.626], [9.182, 0.811, 17.261], [9.342, 8.058, 17.134], [4.084, 2.859, 17.511], [4.328, 0.898, 17.128], [8.627, 2.739, 16.856], [4.564, 0.95, 20.507], [9.771, 0.948, 22.729], [2.442, 4.365, 19.605], [9.776, 7.942, 22.734], [4.529, 7.933, 22.744], [9.729, 9.697, 24.687], [5.775, 4.443, 24.329], [8.362, 6.197, 23.222], [7.9, 4.093, 19.206], [7.247, 7.945, 22.936], [6.924, 2.695, 24.748], [6.921, 9.695, 24.746], [8.564, 9.749, 21.088], [3.115, 4.676, 13.724], [2.695, 1.365, 15.707], [1.998, 0.934, 22.925], [9.73, 6.192, 24.695], [8.483, 2.694, 21.148], [8.36, 2.698, 23.218], [3.114, 9.684, 23.223], [7.741, 6.598, 17.266], [1.646, 2.831, 18.581], [5.471, 0.304, 18.678], [9.773, 4.445, 22.733], [2.002, 7.932, 22.932], [7.246, 4.45, 22.938], [1.998, 4.433, 22.927], [7.977, 9.712, 17.523], [9.732, 2.693, 24.689], [5.777, 7.941, 24.331], [3.114, 2.685, 23.218], [1.239, 7.962, 19.158], [7.141, 3.092, 14.154], [10.04, 3.863, 16.03], [3.294, 9.669, 20.934], [6.24, 7.852, 19.404], [5.104, 1.168, 12.968], [7.338, 2.68, 19.877], [6.375, 6.649, 14.447], [5.184, 8.142, 16.376], [0.136, 9.639, 17.371], [6.061, 5.464, 20.415], [2.686, 7.091, 16.66], [2.11, 0.559, 14.076], [6.263, 9.308, 14.134], [4.516, 5.195, 18.369], [9.792, 4.434, 20.51], [5.991, 8.114, 15.04], [6.832, 5.857, 18.725], [0.654, 9.639, 14.52], [0.836, 4.322, 14.184], [3.771, 7.769, 18.762], [9.061, 0.446, 15.342], [6.673, 4.815, 14.144], [5.513, 0.89, 15.593], [0.579, 6.054, 20.449], [1.833, 6.114, 18.295], [0.253, 1.152, 18.761], [9.027, 8.282, 15.224]]}, "structure_after_r2SCAN": {"cell_angstrom": [10.5, 10.5, 30.0], "elements": "Si O O O O Si O Si O O O O O O O O Si O O O O Si Si O Si Si Si Si O O O O O O O O O Si O O O Si Si O O O Si O Si Si Si Si O O Si O O O O O O O Si Si O O Si Si O Si O O Hf O O O Hf O O Hf O Hf Hf Hf O O O Hf Hf Hf O O O O O O O O O O O Hf O Hf Hf O O O Hf Hf O Hf O Hf O O O O O Hf Hf O O O O O Hf O O O O Hf Hf O Hf O O O O O O O Hf Hf O O U O O O Be O O O O O U O O U Be U O O O O U O O U O O", "tags": "1111100110011010000000000111011101111111110010011001101101101011000000012121111111212112121212121221222211211111112122222122211122122111222212221111111111111111111111111111", "positions_angstrom": [[1.668, 9.137, 11.03], [5.776, 2.861, 10.784], [0.559, 7.92, 11.093], [2.899, 8.042, 10.936], [4.452, 0.432, 10.475], [8.188, 0.898, 6.894], [1.486, 5.811, 5.246], [3.256, 8.317, 17.094], [-0.492, 6.57, 17.29], [5.612, 6.841, 7.242], [10.018, 4.666, 8.505], [8.244, 3.279, 10.087], [8.273, 8.214, 19.188], [2.063, 1.444, 7.866], [8.638, 9.315, 10.474], [3.98, 1.221, 5.917], [5.26, 0.381, 6.488], [0.76, 6.857, 7.561], [5.217, 0.581, 8.088], [10.128, 4.132, 5.998], [8.543, 2.496, 7.221], [6.962, 6.324, 8.041], [1.515, 7.2, 6.155], [6.756, 0.891, 6.082], [4.861, 9.972, 9.196], [1.786, 6.794, 11.066], [9.579, 2.48, 10.533], [4.169, 4.474, 16.931], [9.312, 0.175, 5.92], [3.466, 10.068, 14.308], [8.717, 9.719, 12.995], [2.139, 2.916, 12.978], [3.102, 7.544, 6.368], [9.891, 4.316, 18.541], [6.886, 0.551, 11.524], [1.61, 10.11, 12.317], [6.198, 9.245, 9.707], [0.498, 3.173, 13.026], [1.676, 10.253, 9.891], [-0.026, 1.827, 9.32], [6.589, 5.291, 9.356], [5.495, 1.348, 11.388], [1.259, 4.335, 5.959], [4.125, 8.691, 8.503], [1.61, 5.771, 9.824], [7.865, 5.227, 7.175], [2.407, 1.551, 6.235], [2.049, 5.991, 12.422], [9.198, 9.771, 14.512], [0.943, 5.465, 8.382], [9.067, 4.085, 7.254], [7.7, 9.155, 9.179], [7.069, 4.902, 11.946], [0.387, 9.993, 7.785], [8.353, 10.423, 11.623], [8.482, 5.294, 15.206], [1.448, 0.438, 5.539], [9.322, 1.181, 11.43], [1.37, 4.704, 17.139], [7.754, 7.709, 8.473], [-0.077, 3.458, 11.55], [8.077, 10.421, 8.24], [6.88, 4.127, 10.534], [5.014, 0.213, 14.211], [0.643, 8.482, 5.602], [5.111, 9.277, 6.163], [0.287, 9.986, 6.161], [4.492, 8.036, 7.046], [2.027, 2.975, 5.501], [0.948, 0.635, 8.786], [1.867, 4.512, 7.462], [0.014, 1.801, 13.73], [7.723, 9.906, 23.156], [0.177, 2.596, 16.678], [3.842, 9.899, 24.642], [2.822, 2.808, 21.098], [9.153, 1.192, 20.564], [2.344, 1.34, 18.915], [5.204, 10.026, 20.907], [3.717, 4.55, 20.492], [4.586, 4.54, 13.074], [3.978, 8.295, 20.546], [-0.112, 1.145, 24.253], [9.576, 8.134, 20.599], [6.608, 1.157, 22.872], [8.064, 6.329, 21.008], [2.641, 9.838, 17.252], [5.14, 1.152, 24.266], [6.642, 9.896, 19.37], [2.48, 6.39, 23.162], [-0.077, 10.043, 20.564], [1.033, 9.892, 24.68], [2.984, 6.47, 21.036], [3.842, 6.394, 24.643], [5.211, 2.872, 20.167], [1.034, 6.39, 24.68], [7.595, 1.411, 19.173], [6.287, 6.406, 24.694], [1.037, 2.891, 24.679], [5.761, 4.737, 16.738], [3.892, 4.65, 22.678], [-0.11, 8.143, 24.257], [3.888, 1.147, 22.681], [-0.111, 4.642, 24.256], [1.077, 10.16, 18.841], [3.446, 4.909, 15.56], [3.845, 2.902, 24.635], [-0.096, 2.986, 20.617], [8.714, 1.028, 17.193], [8.832, 8.276, 17.148], [3.631, 3.027, 17.438], [3.832, 1.083, 17.035], [8.203, 2.978, 16.692], [3.991, 1.17, 20.437], [9.135, 1.157, 22.669], [1.894, 4.572, 19.556], [9.14, 8.151, 22.673], [3.892, 8.142, 22.684], [9.092, 9.906, 24.627], [5.139, 4.652, 24.268], [7.725, 6.406, 23.162], [7.35, 4.337, 19.166], [6.61, 8.154, 22.876], [6.288, 2.903, 24.688], [6.285, 9.904, 24.685], [7.938, 9.987, 21.021], [2.803, 4.706, 13.689], [2.244, 1.511, 15.667], [1.361, 1.142, 22.865], [9.094, 6.4, 24.635], [7.865, 2.898, 21.089], [7.723, 2.907, 23.157], [2.478, 9.893, 23.163], [7.162, 6.881, 17.198], [1.081, 2.997, 18.604], [4.942, 0.521, 18.632], [9.137, 4.654, 22.672], [1.366, 8.141, 22.872], [6.61, 4.659, 22.877], [1.362, 4.642, 22.866], [7.483, 9.93, 17.475], [9.096, 2.902, 24.629], [5.141, 8.15, 24.27], [2.478, 2.894, 23.158], [0.689, 8.15, 19.164], [6.906, 3.255, 14.107], [9.675, 4.167, 16.083], [2.663, 9.846, 20.743], [5.651, 8.095, 19.299], [4.905, 1.243, 12.93], [6.775, 2.885, 19.807], [5.888, 6.759, 14.33], [4.622, 8.182, 16.305], [-0.37, 9.831, 17.418], [5.465, 5.719, 20.312], [2.059, 7.306, 16.612], [1.77, 0.637, 14.02], [5.928, 9.421, 14.22], [3.969, 5.373, 18.32], [9.146, 4.636, 20.444], [5.498, 8.182, 14.993], [6.206, 6.102, 18.596], [0.338, 9.79, 14.638], [0.403, 4.351, 14.156], [3.206, 7.867, 18.688], [8.667, 0.575, 15.309], [6.411, 4.962, 14.034], [5.131, 1.085, 15.588], [-0.034, 6.229, 20.373], [1.299, 6.319, 18.297], [-0.262, 1.346, 18.78], [8.689, 8.416, 15.23]]}, "run_times": ["melt and quench of 2 cells with the learned potential PET-MAD, 64 runs (172 atoms): 2,895 to 4,950 s each on 4 vCPUs (AMD EPYC, Intel Xeon).", "r²SCAN relaxation, 128 runs (172 atoms): 465 to 4,455 s each on 16 vCPUs (AMD EPYC, Intel Xeon).", "HSE06 single point, 4 runs (172 atoms): 569 to 924 s each on 16 vCPUs (AMD EPYC)."]}